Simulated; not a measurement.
{"formula": "BaYbCdP2", "space_group": "Cmc2_1", "property": "relaxed structure and formation energy", "method": {"name": "r²SCAN+rVV10", "program": "dft", "known_error": "On compounds with a large volume per atom in our tests, it missed measured formation enthalpies by 0.06 eV per atom and volumes by 1.7% on average. Its competing phases and elements may have used any of our builds. Put on one zero, their energies agreed within 0.13 meV per atom in nine of ten, but about one magnetic run in fifty ended in another state."}, "notes": ["A learned potential took the relaxation's first steps, and DFT finished it. No distortion of lower symmetry was looked for, except any that an order of spins or orbitals brings, so the crystal may be unstable against one.", "The hull is built from a list of measured and predicted phases of these elements, in the same method. Most of those were relaxed by a learned potential and then loosely by DFT, which in a few left the potential's cell as it was.", "A label such as P1 counts that element's sites, in the structure's order.", "The formation energy is relative to bcc Ba, fcc Yb, hcp Cd and black P (measured enthalpies usually start from red P or else from white P, which lies higher).", "Our list of phases has no other structure of this formula, so none was compared.", "r²SCAN binds trivalent Yb too weakly, by about 0.6 eV for each Yb atom beyond its usual error, and divalent YbCl₂ by 0.4, in our tests against measurement."], "caution": "Some of these results are doubtful; see the notes after them.", "values": {"formation_energy_eV_per_atom": -1.156, "energy_above_hull_meV_per_atom": 0, "cohesive_energy_eV_per_atom": 3.73, "band_gap_eV": 0.0, "states_at_fermi_level_per_eV_per_atom": 0.2, "unenhanced_sommerfeld_coefficient_mJ_per_K2_per_mol_of_atoms": 0.46, "density_g_per_cm3": 6.29, "volume_Å3_per_atom": 25.58, "magnetic_order": "none", "formation_energy_with_spin_orbit_eV_per_atom": -1.151, "band_gap_with_spin_orbit_eV": 0.0, "states_at_fermi_level_with_spin_orbit_per_eV_per_atom": null, "dimensions_of_bonding": 3, "is_polar": true, "nearest_neighbours_Å": {"Cd–P": 2.58, "Yb–P": 2.81, "Ba–P": 3.22}, "neighbours": {"Ba": "6 P at 3.22 to 3.58 Å and 1 Yb at 3.63 Å [BaP₆ octahedron, uneven bonds, angles 80 to 99°]", "Yb": "5 P (1 at 2.81, 2 at 2.92 and 2 at 2.95 Å), 4 Cd (2 at 3.26 and 2 at 3.34 Å), 2 Yb at 3.56 Å and 1 Ba at 3.63 Å", "Cd": "4 P (2 at 2.58, 1 at 2.71 and 1 at 2.73 Å) and 4 Yb (2 at 3.26 and 2 at 3.34 Å) [CdP₄ tetrahedron, angles 91 to 116°]", "P1": "2 Cd at 2.58 Å, 1 Yb at 2.81 Å and 4 Ba (2 at 3.22, 1 at 3.35 and 1 at 3.58 Å)", "P2": "2 Cd at 2.71 and 2.73 Å, 4 Yb (2 at 2.92 and 2 at 2.95 Å) and 2 Ba at 3.32 Å"}, "shortest_distances_of_other_pairs_Å": {"Ba–Cd": 3.72}, "lowest_mixture_of_other_formulas": [{"formula": "Ba2CdP2", "space_group": "Cmc2_1", "share_of_atoms": 0.365, "formation_energy_eV_per_atom": -1.088, "structure_is_by_analogy": true}, {"formula": "Yb4P3", "space_group": "I-43d", "share_of_atoms": 0.35, "formation_energy_eV_per_atom": -1.558, "structure_is_by_analogy": true}, {"formula": "BaCd2P2", "space_group": "P-3m1", "share_of_atoms": 0.26, "formation_energy_eV_per_atom": -0.755, "structure_is_from": "the Materials Project"}, {"formula": "BaCd11", "space_group": "I4_1/amd", "share_of_atoms": 0.025, "formation_energy_eV_per_atom": -0.208, "structure_is_from": "the Materials Project"}], "energy_above_that_mixture_meV_per_atom": -12}, "structure": {"cell": {"a": 4.27, "b": 17.498, "c": 6.848}, "sites": [["Ba", "4a", 0, 0.1972, 0], ["Yb", "4a", 0, 0.0275, 0.3056], ["Cd", "4a", 0, 0.4033, 0.1368], ["P", "4a", 0, 0.1652, 0.5171], ["P", "4a", 0, 0.4482, 0.5151]], "relaxed_in": "r²SCAN+rVV10", "before_relaxation": {"source": "a calculated one from the Open Quantum Materials Database", "space_group": "Cmc2_1", "cell": {"a": 4.341, "b": 17.403, "c": 7.002}, "sites": [["Ba", "4a", 0, 0.1985, 0], ["Yb", "4a", 0, 0.0265, 0.3115], ["Cd", "4a", 0, 0.4068, 0.141], ["P", "4a", 0, 0.1652, 0.5333], ["P", "4a", 0, 0.4451, 0.5205]]}}, "notes_on_the_results": {"notes": ["The values with spin–orbit coupling rest on a further run, with no atom moved. All the others leave it out. The states vary steeply with energy near the Fermi level, so their average can be far from the density at that level itself.", "The states at the Fermi level are averaged over about 0.1 eV. Its bands overlap so little that this average may be what gives it most of them, so they and the Sommerfeld coefficient are only rough.", "Through its 6 P, Ba shares a face with 1 Yb, edges with 6 Ba, 1 Yb and 3 Cd, and corners with 2 Ba (Ba–P–Ba 161°), 7 Yb and 6 Cd. Through its 5 P, Yb shares a face with 1 Ba, edges with 1 Ba, 4 Yb and 4 Cd, and corners with 7 Ba, 4 Yb (Yb–P–Yb 142°) and 2 Cd. Through its 4 P, Cd shares edges with 3 Ba and 4 Yb, and corners with 6 Ba, 2 Yb and 4 Cd (Cd–P–Cd 112 to 125°).", "The relaxed crystal is itself among the listed phases, one from OQMD.", "No lower state came from starting with parallel spins.", "It has no gap, as the valence and conduction bands overlap, by at least 0.06 eV. r²SCAN puts ytterbium's filled 4f states too high, which often closes a gap. In that functional the crystal's electrons nearly fill whole bands, so the real one may well be a semiconductor.", "With spin–orbit coupling it has no gap, as the valence and conduction bands touch. Without it there is none, as they overlap by at least 0.06 eV."]}, "run_times": {"relaxation_and_ground_state": ["The learned potential PET-MAD, first guess at the structure, which DFT may not use (10 atoms): 14 s on 4 vCPUs (AMD EPYC).", "r²SCAN+rVV10 single point, 4 runs (10 atoms): from 23 s (120 k-points, light settings) to 66 s (120 k-points, spin-polarised, light settings) on 4 vCPUs (Intel Xeon), summing to 2.5 min.", "r²SCAN+rVV10 single point (10 atoms, 360 k-points): 24 s on 16 vCPUs (Intel Xeon).", "r²SCAN+rVV10 relaxation (10 atoms, 162 k-points, 6 steps): 52 s on 16 vCPUs (Intel Xeon).", "r²SCAN+rVV10 single point with band energies, 2 runs (10 atoms, 162 k-points): 18 s (bands at 511 k-points) and 37 s (bands at 166 k-points) on 16 vCPUs.", "r²SCAN+rVV10 single point with band energies (10 atoms, 162 k-points, bands at 11 k-points): 34 s on 4 vCPUs (Intel Xeon).", "r²SCAN+rVV10 single point with density of states (10 atoms, 135 k-points, 1,080-point k-mesh for the density of states): 15 s on 16 vCPUs (Intel Xeon).", "r²SCAN+rVV10+SOC single point with density of states (10 atoms, 135 k-points, 1,080-point k-mesh for the density of states): 7.3 min on 16 vCPUs (Intel Xeon).", "r²SCAN+rVV10+SOC single point with band energies (10 atoms, 135 k-points, bands at 13 k-points): 33 s on 16 vCPUs (Intel Xeon).", "Together these used 3.0 vCPU-hours."]}}